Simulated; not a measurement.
{"formula": "VRh2Zn", "space_group": "Pmmm", "property": "magnetocrystalline anisotropy and orbital moments", "method": {"name": "r²SCAN with spin–orbit coupling, in the projected form, by second variation, summed by tetrahedra", "program": "dft", "known_error": "On 20 ferromagnetic metals in our tests, given their measured structures and orders, it had the measured easy direction for 16 and the anisotropy constant within a factor of two for 10, but another order can reverse its sign. r²SCAN has no unique form for spins that can tilt. On 60 random magnets with small cells, in the DFT code but with smearing, older PAW data and coarser k-meshes, the spin–orbit part in its multicollinear form, which we trust less, differed from the projected form's by a median of 21%, and had the other sign for 6. In the projected form, second variation came within 10% of self-consistent runs for 56 of the 58 of those that had both."}, "notes": ["An element's sites are numbered as they come in the structure.", "The remaining notes are on the crystal's structure and ground state.", "r²SCAN can give a metal moments that are too large, or that the real one lacks, and can choose the wrong order."], "values": {"anisotropy_constant_MJ_per_m3": 0.29, "anisotropy_energy_meV_per_magnetic_atom": 0.096, "easy_axis": "c", "hard_axis": "b", "direction_is_clear_of_the_k_point_error": true, "orbital_moments_μB": {"spins along c": {"V": 0.016, "Rh1": 0.001}, "spins along a": {"V": 0.002, "Rh1": -0.003}}}, "structure": {"cell": {"a": 2.968, "b": 5.89, "c": 6.152}, "sites": [["V", "2m", 0, 0.2292, 0], ["Rh", "2s", 0.5, 0, 0.2611], ["Rh", "2t", 0.5, 0.5, 0.2329], ["Zn", "2n", 0, 0.2653, 0.5]], "relaxed_in": "r²SCAN", "starting_structure": "a calculated one from the Alexandria database"}, "ground_state": {"method": "r²SCAN", "program": "dft", "energy_above_hull_meV_per_atom": 6, "magnetic_order": "antiferromagnetic"}, "notes_on_the_results": {"notes": ["In the calculated order, spins are parallel out to 2.97 Å, and opposed in all of the V–V pairs at 3.19 Å and in none at 4.01 Å. The real crystal's pattern can be another.", "Spin–orbit coupling is added to the collinear state by second variation. In r²SCAN the spin moments within atomic spheres are V ±1.06, Rh1 ±0.08 μB.", "The easiest direction is c. Spins along a cost 0.096 meV per magnetic atom more, and along b, the hardest, 0.127. The barrier between the first two is K = 0.286 MJ/m³, to within about 0.028 from the k-points and how they are summed.", "In meV per magnetic atom, the energy along a less that along c is made of +0.092 from spin–orbit coupling in second variation with smearing, +0.013 from removing the smearing and −0.009 from the dipolar fields between the atoms (without a sample's shape). Half the change in each element's spin–orbit energy is V −0.040, Rh +0.127, Zn −0.001. That splits what two elements cause together equally between them, and would add up to the first part if second order were exact.", "Orbital moments are means over a site's atoms, projected on orthogonalised (Löwdin) atomic orbitals, in second variation, and positive where parallel to the atom's spin.", "The dipolar part is summed over the spin density of the run without spin–orbit coupling. It leaves out each atom's field on itself, taking an atom to be all the points that lie nearest to it.", "In its projected form, r²SCAN sees the spin density only along the direction that is being tested, so a tilt of the spins away from that direction has no exchange field.", "The finest k-mesh has 1,600 points. The directions' energies are summed on it by tetrahedra, which have no smearing but converge more slowly with the k-mesh. The density, the spin and orbital moments and the elements' shares have a Gaussian smearing of 0.1 eV. The PAW data and the cutoff, of 495 eV, are the defaults of the DFT code.", "The anisotropy is for 0 K, and includes the dipolar energy. We haven't tested the orbital moments against measurements. The anisotropy belongs to the distorted crystal, and can be quite different in space group P4/mmm, with which the relaxation began.", "The remaining notes are on the crystal's structure and ground state.", "The crystal's relaxation began in space group P4/mmm with 4 atoms in the primitive cell, and didn't keep that symmetry.", "Against the structure on which the magnetic orders were first compared, the lowest one's relaxation shifts atoms by up to 0.12 Å."]}, "run_times": {"this_property": ["r²SCAN single point (16 atoms, 200 k-points, spin-polarised): 43 s on 8 vCPUs (Intel Xeon).", "NumPy and SciPy, dipolar sum over the spin density: 6 s on 8 vCPUs (Intel Xeon).", "r²SCAN single point with force-theorem magnetic anisotropy, continued from the converged state (16 atoms, 200 k-points, 1,600-point k-mesh for the non-self-consistent bands, spin-polarised): 9.9 min on 8 vCPUs (Intel Xeon).", "Together these used 86 vCPU-minutes."]}}